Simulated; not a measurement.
{"formula": "PdGe", "space_group": "Pnma", "property": "phonon-limited electrical resistivity", "method": {"name": "Harmonic phonons and their coupling to the electrons by linear response in r²SCAN, without spin–orbit coupling, and then the Boltzmann equation, whose result our own script scales to the converged plasma energy", "program": "dft", "known_error": "In our tests it gave 0.35 to 1.6 times the measured resistivities of 37 compounds, and typically 0.85 times."}, "notes": ["The mesh of phonons stands for a supercell 11 Å wide. The electrons' smearing of 0.4 eV, with which the phonons were calculated, can hide a weak charge-density wave. For the sums over the Fermi surface, the phonons and their coupling were interpolated onto a much denser mesh.", "The resistivity that is given without an axis is the inverse of the conductivity's mean over directions, the mean free path is a mean too, and the plasma energy a root mean square.", "In our tests on 20 superconductors, λ in r²SCAN was typically 1.5 times the value inferred from experiment."], "structure": {"cell": {"a": 5.764, "b": 3.572, "c": 6.27}, "sites": [["Pd", "4c", 0.0032, 0.25, 0.191], ["Ge", "4c", 0.1853, 0.25, 0.5786]], "relaxed_in": "r²SCAN", "starting_structure": "a measured one from the Crystallography Open Database"}, "values": {"resistivity_300K_microohm_cm": 15, "resistivity_by_axis_300K_microohm_cm": {"a": 14, "b": 15, "c": 18}, "resistivity_rise_300K_percent_per_K": 0.35, "resistivity_77K_microohm_cm": 2.8, "resistivity_of_8nm_wire_along_best_of_three_axes_300K_microohm_cm": 25, "current_weighted_mean_free_path_300K_nm": 11, "drude_lifetime_300K_fs": 12, "electronic_thermal_conductivity_by_wiedemann_franz_300K_W_per_m_K": 48, "plasma_energy_eV": 5.2, "plasma_energy_by_axis_eV": {"a": 5.5, "b": 5.4, "c": 4.6}, "root_mean_square_fermi_speed_1e6_m_per_s": 0.8, "states_of_both_spins_at_fermi_level_per_eV_per_atom": 0.26, "electron_phonon_coupling_lambda": 0.32, "transport_electron_phonon_coupling": 0.35, "phonon_energy_below_which_half_of_the_transport_coupling_lies_meV": 12, "phonon_energy_below_which_half_of_the_resistivity_at_77K_lies_meV": 11}, "measured": ["Measured on PdGe (Pnma): resistivity 13 μΩ cm (grown by annealing Pd film on undoped Ge(001)).", "Measured on PdGe (Pnma): resistivity 30 μΩ cm (film, 295 K)."], "ground_state": {"method": "r²SCAN", "program": "dft", "energy_above_hull_meV_per_atom": 0, "magnetic_order": "none"}, "notes_on_the_results": {"notes": ["In μΩ cm, the resistivity is 1207 times the transport coupling, λ_tr, over the square of the plasma energy in eV, times 0.97 for how fully 300 K excites the phonons, and times 0.97 for the rest: the current favours the states that scatter least, and the bands change within kT of the Fermi level. The rise with temperature and the value at 77 K are by Ziman's formula, which at 77 K lay 10 to 80% above the full Boltzmann equation in our tests.", "The wire is a square one along a, the best of three directions at right angles, whose walls scatter every electron diffusely. Wires in other directions may differ: in our two tests on cubic metals, they gave up to 7% more in NiAl, and about twice as much in ReO₃.", "The mean free path isn't scaled to the converged plasma energy, and its convergence with the mesh for the Fermi surface wasn't checked. With an eighth of the points on the mesh for the Fermi surface, the resistivity comes out 2% higher, and changes by up to 2% along single directions, and the wire's differs by 2%. The full mesh's density of states is within 3% of the converged one. The phonons' own mesh wasn't refined. At q = (0, 0, 0.5), q = (0, 0.5, 0.5), q = (0.5, 0, 0) and q = (0.5, 0.5, 0) in the reciprocal axes of the cell that is given, where a distortion would double the primitive cell, the phonons are merely interpolated, so an instability there could be missed."]}, "run_times": {"this_property": ["r²SCAN single point, 2 runs (8 atoms): 9 s (72 k-points) and 19 s (672 k-points) on 4 vCPUs (AMD EPYC).", "r²SCAN relaxation (8 atoms, 320 k-points, 6 steps): 10 s on 16 vCPUs (AMD EPYC).", "r²SCAN DFPT electron–phonon coupling with its ground state, Boltzmann resistivity and Eliashberg equations (8 atoms, 216 k-points, 8-point q-mesh, 4,096-point fine k- and q-mesh): 27 min on 60 vCPUs (Intel Xeon).", "Together these used 27 vCPU-hours."]}}